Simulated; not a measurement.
{"formula": "Sn5Te4S", "space_group": "R3m", "property": "band gap", "method": {"name": "HSE06, without phonons or spin–orbit coupling, but for the values that name the coupling", "program": "dft", "known_error": "In our tests on 27 semiconductors to which it gave under 1 eV, HSE06 missed the measured gap by 0.2 eV on average."}, "notes": ["The change that spin–orbit coupling makes to the gap is from HSE06 made self-consistent with it.", "In our tests on 16 gaps under 4 eV, HSE06 with the coupling was 0.2 eV narrower than measured on average, and it can be 1 eV narrower in an ionic crystal.", "Coordinates of k are in the reciprocal axes of the conventional cell."], "caution": "Some of these results are doubtful; see the notes after them.", "structure": {"cell": {"a": 4.398, "c": 53.9}, "sites": [["Sn", "3a", 0, 0, 0], ["Sn", "3a", 0, 0, 0.1944], ["Sn", "3a", 0, 0, 0.3886], ["Sn", "3a", 0, 0, 0.5972], ["Sn", "3a", 0, 0, 0.7915], ["Te", "3a", 0, 0, 0.0882], ["Te", "3a", 0, 0, 0.2967], ["Te", "3a", 0, 0, 0.4911], ["Te", "3a", 0, 0, 0.8939], ["S", "3a", 0, 0, 0.6918]], "relaxed_in": "r²SCAN+rVV10", "starting_structure": "a calculated one, made by putting other elements into a structure from the Materials Project or the Crystallography Open Database and relaxing it with the learned potential PET-OMat"}, "values": {"band_gap_eV": 0.17, "gap_type": "indirect, but nearly direct", "valence_top_at": "zone-boundary point k = (0, 0, 1.5)", "conduction_bottom_at": "zone-boundary point k = (0.5, 0, 0.5)", "least_direct_gap_eV": 0.18, "least_direct_gap_at": "zone-boundary point k = (0.5, 0, 0.5)", "band_gap_with_spin_orbit_eV": 0.0}, "ground_state": {"method": "r²SCAN+rVV10", "program": "dft", "energy_above_hull_meV_per_atom": 29, "band_gap_eV": 0.1, "band_gap_with_spin_orbit_eV": 0.0, "magnetic_order": "none"}, "notes_on_the_results": {"notes": ["With the coupling, any gap is under 0.05 eV."]}, "run_times": {"this_property": ["HSE06 single point with band energies, 9 runs (10 atoms): from 39 s (49 k-points, bands at 8 k-points) to 2.3 min (64 k-points, bands at 5 k-points) on 16 vCPUs, summing to 9.7 min.", "HSE06+SOC single point with band energies (10 atoms, 49 k-points, bands at 4 k-points): 3.0 min on 32 vCPUs (AMD EPYC).", "Together these used 4.2 vCPU-hours."]}}